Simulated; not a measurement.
{"material": "amorphous Al₀.₈Sr₀.₂O₁.₀₂N₀.₂₅ on InP", "family": "amorphous insulators on silicon, germanium and other cubic channels", "design": {"channel": "InP", "host": "Al", "guest": "Sr", "share": 0.2, "nitrogen": 0.2}, "what": "one cell of amorphous Al₀.₈Sr₀.₂O₁.₀₂N₀.₂₅", "formula": "Al44Sr11N14O56", "method": "Quenched from the melt with the learned potential PET-MAD, which also gave the vibrations, and relaxed with its cell in r²SCAN (our DFT code). The gap with vibrations is from one snapshot, so its difference from the gap at rest is noisy. A gap is at Γ. It passes over one filled level for every 20 anions, and up to as many empty ones that are spread over fewer than ten atoms. Our DFT code is version 0.2.0, and VASP is version 6.6.1, in our patched build r10. PET-MAD gives forces in two ways, as the gradient of its energy and by a quicker direct prediction, which needn't agree with it. This cell was quenched with the gradient, and the glasses in the method's own check against measurements with the direct forces. The optical permittivity is from r²SCAN in VASP.", "check_against_measurements": {"summary": "This method failed its check, against internal photoemission from one group on 12 channels and photoemission from seven groups on silicon. Between channels, a change in the insulator's conduction edge over the channel's valence edge was 0.68 eV off (root mean square), where 0.5 was allowed and predicting no change gives 0.70. A change of insulator was 0.69 eV off for electrons, against 0.64, and 0.87 for holes, against 0.92. Without silica, both were about twice as far off as predicting no change. Against internal photoemission, the conduction edges of insulators other than silica lay 0.5 eV too low on silicon, on average, and 0.5 eV too high on germanium. Barriers for holes were 0.7 eV too high on average, and Al₂O₃'s and HfO₂'s on silicon 0.9 to 2.3 eV too high. Nine of the alloy channels weren't compared, SiGe among them. The channel's gap, which the barrier for electrons subtracts, is unchecked, as are the density, the permittivity and the bonds.", "properties": {}}, "caveats": ["By our own rule, a cell is partly crystallised if its cations' strongest Bragg peak is over half a perfect crystal's. Glassy ones have 0.15 to 0.4 of it, and some lie between.", "The hybrid's gaps of these glasses can miss those of real films by about 2 eV either way. Silica's is 9.9 eV against a measured 8.9 (Afanas'ev and Stesmans, 2000)."], "quench_ps": 13.8, "partly_crystallised": false, "density_g_cm3": 3.26, "optical_permittivity_zz": 3.002, "gap_ev": {"r2scan": 3.445, "hse06": 4.312, "dielectric_dependent_pbe0": 5.758, "dielectric_dependent_pbe0_with_vibrations": 5.543}, "cations": {"Al": {"anions_around": 4.068, "median_bond_angstrom": 1.808}, "Sr": {"anions_around": 6.727, "median_bond_angstrom": 2.64}}, "largest_force_left_ev_angstrom": 0.041, "structure_from_learned_potential": {"lattice_angstrom": [[11.844, 0.0, 0.0], [0.0, 11.844, 0.0], [0.0, 0.0, 11.844]], "sites_fractional": [["Al", 0.5815, 0.4955, 0.2492], ["O", 0.6473, 0.6264, 0.2822], ["O", 0.8487, 0.5238, 0.1994], ["O", 0.3185, 0.276, 0.8352], ["Al", 0.1049, 0.5304, 0.9505], ["N", 0.2094, 0.9382, 0.259], ["O", 0.053, 0.1252, 0.311], ["Al", 0.5645, 0.5246, 0.9382], ["Sr", 0.9298, 0.3972, 0.7735], ["Sr", 0.6853, 0.2342, 0.941], ["Al", 0.7213, 0.6781, 0.7837], ["O", 0.1923, 0.372, 0.2177], ["O", 0.4753, 0.2714, 0.4168], ["Al", 0.3619, 0.801, 0.5613], ["N", 0.3566, 0.5324, 0.4927], ["Al", 0.0463, 0.1137, 0.716], ["O", 0.5346, 0.9993, 0.7308], ["N", 0.6501, 0.928, 0.1974], ["O", 0.213, 0.6031, 0.8707], ["O", 0.1363, 0.9565, 0.0161], ["N", 0.8351, 0.5655, 0.4353], ["Al", 0.3863, 0.4038, 0.4134], ["O", 0.9804, 0.5723, 0.652], ["Sr", 0.4212, 0.9368, 0.3238], ["O", 0.1063, 0.3837, 0.9236], ["Al", 0.8999, 0.2063, 0.1438], ["O", 0.9289, 0.1949, 0.7416], ["O", 0.4679, 0.1363, 0.9275], ["Al", 0.3521, 0.1873, 0.4269], ["O", 0.8336, 0.7508, 0.2338], ["Al", 0.4207, 0.2784, 0.9366], ["Al", 0.663, 0.0824, 0.2213], ["O", 0.2795, 0.7651, 0.4384], ["Al", 0.4649, 0.5725, 0.5974], ["Al", 0.1812, 0.0861, 0.2545], ["O", 0.5864, 0.1343, 0.1112], ["Al", 0.706, 0.9314, 0.0449], ["Al", 0.1059, 0.101, 0.0007], ["O", 0.8019, 0.3056, 0.09], ["O", 0.4567, 0.722, 0.3232], ["Al", 0.4615, 0.7281, 0.7992], ["Al", 0.9873, 0.235, 0.3851], ["Al", 0.4909, 0.044, 0.0411], ["O", 0.8725, 0.1826, 0.4613], ["O", 0.9283, 0.307, 0.2621], ["Al", 0.3084, 0.6609, 0.9689], ["O", 0.3835, 0.978, 0.1121], ["Al", 0.2146, 0.5009, 0.1572], ["O", 0.0751, 0.7565, 0.2829], ["Al", 0.5812, 0.6995, 0.4018], ["O", 0.3348, 0.05, 0.4753], ["O", 0.9808, 0.5747, 0.8827], ["N", 0.4316, 0.4619, 0.2739], ["O", 0.2829, 0.3057, 0.4825], ["Sr", 0.3422, 0.0714, 0.7763], ["O", 0.7279, 0.3431, 0.774], ["Al", 0.5869, 0.893, 0.6358], ["O", 0.0592, 0.332, 0.4665], ["Al", 0.1584, 0.2795, 0.5652], ["O", 0.23, 0.597, 0.2759], ["O", 0.3818, 0.3022, 0.0819], ["O", 0.8336, 0.8614, 0.0396], ["Al", 0.6243, 0.2823, 0.4125], ["O", 0.5856, 0.5858, 0.4965], ["Al", 0.7058, 0.4804, 0.4556], ["N", 0.2773, 0.7553, 0.0914], ["Al", 0.2511, 0.9068, 0.1042], ["Al", 0.3432, 0.6291, 0.3684], ["O", 0.8137, 0.1085, 0.2189], ["O", 0.6935, 0.7921, 0.4204], ["Sr", 0.0304, 0.4928, 0.3279], ["O", 0.3239, 0.5241, 0.058], ["N", 0.8441, 0.9437, 0.3781], ["O", 0.9672, 0.1204, 0.0466], ["O", 0.7189, 0.9483, 0.5994], ["N", 0.6799, 0.3937, 0.3129], ["O", 0.8561, 0.7432, 0.803], ["N", 0.6712, 0.3579, 0.5432], ["O", 0.304, 0.1715, 0.2871], ["O", 0.1109, 0.9058, 0.4958], ["O", 0.9975, 0.9751, 0.6914], ["Sr", 0.9153, 0.937, 0.8733], ["Al", 0.1596, 0.6956, 0.1757], ["N", 0.0934, 0.5766, 0.099], ["Al", 0.6084, 0.9346, 0.8431], ["Al", 0.8108, 0.0879, 0.3726], ["Al", 0.4289, 0.4411, 0.119], ["O", 0.2828, 0.9028, 0.6462], ["O", 0.5597, 0.9127, 0.985], ["O", 0.69, 0.5958, 0.9058], ["Al", 0.175, 0.2959, 0.8297], ["Al", 0.2473, 0.7837, 0.7492], ["O", 0.3413, 0.8047, 0.8624], ["O", 0.7519, 0.5767, 0.6706], ["O", 0.1885, 0.1541, 0.1126], ["O", 0.534, 0.5079, 0.712], ["O", 0.1274, 0.1457, 0.8565], ["Sr", 0.7632, 0.1732, 0.638], ["O", 0.4979, 0.8464, 0.5242], ["Sr", 0.8619, 0.6509, 0.035], ["Sr", 0.5027, 0.748, 0.1166], ["Al", 0.7979, 0.8705, 0.5034], ["Al", 0.6613, 0.4352, 0.6805], ["O", 0.6601, 0.1376, 0.3656], ["N", 0.1636, 0.1339, 0.6179], ["Al", 0.7486, 0.8561, 0.2926], ["N", 0.3757, 0.6919, 0.6709], ["Al", 0.8002, 0.6244, 0.2977], ["O", 0.4606, 0.6378, 0.9232], ["Al", 0.8657, 0.6225, 0.573], ["Al", 0.0285, 0.8519, 0.6158], ["Al", 0.9843, 0.6696, 0.7698], ["Al", 0.2717, 0.2612, 0.1704], ["N", 0.6055, 0.7905, 0.7652], ["O", 0.5606, 0.5162, 0.097], ["O", 0.9002, 0.7775, 0.5651], ["O", 0.5255, 0.3813, 0.9312], ["O", 0.7227, 0.0117, 0.906], ["Al", 0.2123, 0.0069, 0.5526], ["N", 0.1005, 0.7593, 0.7183], ["Sr", 0.1982, 0.547, 0.6569], ["O", 0.1406, 0.3538, 0.6948], ["Al", 0.1626, 0.8395, 0.3693], ["Al", 0.8027, 0.3857, 0.2159], ["Sr", 0.9705, 0.9264, 0.1971]]}, "structure_after_r2scan": {"lattice_angstrom": [[12.024, 0.044, 0.122], [0.044, 11.773, -0.092], [0.122, -0.092, 11.67]], "sites_fractional": [["Al", 0.581, 0.4981, 0.2554], ["O", 0.652, 0.6222, 0.2999], ["O", 0.8485, 0.5221, 0.1971], ["O", 0.3135, 0.2735, 0.8376], ["Al", 0.1028, 0.527, 0.9559], ["N", 0.2053, 0.9327, 0.2533], ["O", 0.0508, 0.1222, 0.3076], ["Al", 0.5485, 0.5288, 0.8862], ["Sr", 0.9311, 0.3979, 0.7795], ["Sr", 0.6776, 0.2402, 0.9464], ["Al", 0.7194, 0.6875, 0.7825], ["O", 0.1962, 0.3674, 0.2246], ["O", 0.4759, 0.2659, 0.4176], ["Al", 0.3642, 0.8013, 0.5567], ["N", 0.3634, 0.5292, 0.5004], ["Al", 0.0447, 0.114, 0.7127], ["O", 0.5367, 0.0058, 0.7239], ["N", 0.6441, 0.9256, 0.2029], ["O", 0.2144, 0.5937, 0.874], ["O", 0.1369, 0.9528, 0.0114], ["N", 0.8371, 0.5607, 0.437], ["Al", 0.3888, 0.3981, 0.4187], ["O", 0.9793, 0.5731, 0.6565], ["Sr", 0.4139, 0.926, 0.3115], ["O", 0.0982, 0.3807, 0.9227], ["Al", 0.8966, 0.2019, 0.1409], ["O", 0.9289, 0.1976, 0.7402], ["O", 0.4724, 0.1396, 0.9244], ["Al", 0.3535, 0.1818, 0.426], ["O", 0.8315, 0.7482, 0.2312], ["Al", 0.4143, 0.2775, 0.937], ["Al", 0.6587, 0.0807, 0.2278], ["O", 0.2856, 0.7712, 0.4342], ["Al", 0.4648, 0.5756, 0.6063], ["Al", 0.1788, 0.082, 0.2513], ["O", 0.5845, 0.13, 0.1149], ["Al", 0.6984, 0.9361, 0.0468], ["Al", 0.1066, 0.098, 0.9985], ["O", 0.8025, 0.303, 0.0871], ["O", 0.4642, 0.7152, 0.3226], ["Al", 0.4553, 0.7523, 0.8014], ["Al", 0.9871, 0.235, 0.3834], ["Al", 0.4874, 0.0464, 0.0399], ["O", 0.8729, 0.1842, 0.4613], ["O", 0.925, 0.3041, 0.2602], ["Al", 0.3064, 0.6409, 0.9773], ["O", 0.3765, 0.9826, 0.1043], ["Al", 0.228, 0.4941, 0.165], ["O", 0.0771, 0.7487, 0.2878], ["Al", 0.5806, 0.7094, 0.4158], ["O", 0.3381, 0.0439, 0.4729], ["O", 0.9829, 0.5812, 0.8917], ["N", 0.4313, 0.4643, 0.278], ["O", 0.2844, 0.3025, 0.4828], ["Sr", 0.3435, 0.0642, 0.7755], ["O", 0.7265, 0.3527, 0.7823], ["Al", 0.5914, 0.8957, 0.63], ["O", 0.0607, 0.3328, 0.4625], ["Al", 0.1569, 0.2801, 0.5611], ["O", 0.2384, 0.5959, 0.2806], ["O", 0.3862, 0.2959, 0.0871], ["O", 0.8225, 0.8631, 0.0382], ["Al", 0.6232, 0.2829, 0.416], ["O", 0.5861, 0.5934, 0.5112], ["Al", 0.7034, 0.485, 0.4557], ["N", 0.2807, 0.7505, 0.0892], ["Al", 0.2512, 0.9028, 0.0953], ["Al", 0.3609, 0.6098, 0.3601], ["O", 0.8073, 0.1073, 0.2157], ["O", 0.7008, 0.7919, 0.4261], ["Sr", 0.0293, 0.4924, 0.3178], ["O", 0.334, 0.5153, 0.0603], ["N", 0.8462, 0.9435, 0.3743], ["O", 0.9678, 0.1142, 0.0438], ["O", 0.7236, 0.9508, 0.6006], ["N", 0.6777, 0.3918, 0.314], ["O", 0.8542, 0.7446, 0.8065], ["N", 0.6673, 0.3627, 0.5461], ["O", 0.3016, 0.1638, 0.287], ["O", 0.1101, 0.9043, 0.495], ["O", 0.9949, 0.9752, 0.6931], ["Sr", 0.9099, 0.9485, 0.8784], ["Al", 0.1666, 0.6904, 0.1796], ["N", 0.1069, 0.5671, 0.1066], ["Al", 0.6082, 0.9446, 0.8394], ["Al", 0.8118, 0.0888, 0.3716], ["Al", 0.4475, 0.4361, 0.1072], ["O", 0.2809, 0.9049, 0.6391], ["O", 0.559, 0.9157, 0.9831], ["O", 0.6748, 0.604, 0.8998], ["Al", 0.172, 0.294, 0.8275], ["Al", 0.2467, 0.7961, 0.7487], ["O", 0.3443, 0.8456, 0.8492], ["O", 0.7521, 0.5798, 0.6714], ["O", 0.1884, 0.1535, 0.1093], ["O", 0.5368, 0.5101, 0.7283], ["O", 0.1255, 0.144, 0.8524], ["Sr", 0.7641, 0.1743, 0.641], ["O", 0.5048, 0.8364, 0.5196], ["Sr", 0.8421, 0.6506, 0.0307], ["Sr", 0.5119, 0.7328, 0.1107], ["Al", 0.8054, 0.8718, 0.5033], ["Al", 0.6687, 0.4417, 0.6822], ["O", 0.6625, 0.1372, 0.3733], ["N", 0.1588, 0.1337, 0.6098], ["Al", 0.7476, 0.8561, 0.293], ["N", 0.3762, 0.6981, 0.6747], ["Al", 0.8013, 0.6235, 0.3009], ["O", 0.4493, 0.6463, 0.9136], ["Al", 0.8689, 0.6217, 0.5743], ["Al", 0.0302, 0.8513, 0.6171], ["Al", 0.9847, 0.6733, 0.7751], ["Al", 0.2736, 0.2561, 0.1722], ["N", 0.6041, 0.7982, 0.7626], ["O", 0.5683, 0.522, 0.1071], ["O", 0.9045, 0.7771, 0.5654], ["O", 0.5076, 0.3935, 0.9412], ["O", 0.7183, 0.0209, 0.9065], ["Al", 0.2119, 0.0056, 0.5465], ["N", 0.1027, 0.7603, 0.7215], ["Sr", 0.1965, 0.5517, 0.656], ["O", 0.1411, 0.3557, 0.6934], ["Al", 0.1654, 0.835, 0.3686], ["Al", 0.801, 0.3846, 0.2156], ["Sr", 0.9726, 0.9151, 0.1964]]}, "run_times": ["r²SCAN and HSE06 on the channel's crystal in our DFT code (8 atoms): 28 s on 16 vCPUs (AMD EPYC).", "melt and quench of the insulator on the channel with PET-MAD, 10 runs (269 atoms): 1,172 to 1,693 s each on 16 vCPUs (AMD EPYC, Intel Xeon).", "r²SCAN relaxation of the stack in our DFT code, 10 runs (269 atoms): 198 to 366 s each on 16 vCPUs (AMD EPYC, Intel Xeon).", "melt, quench and vibrations of the glass with PET-MAD, on its energy's gradient, 6 runs (125 atoms): 3,577 to 3,796 s each on 4 vCPUs (AMD EPYC).", "r²SCAN relaxation of the glass in our DFT code, 6 runs (125 atoms): 117 to 404 s each on 16 vCPUs (AMD EPYC).", "levels of the glass in our DFT code, once with HSE06 and twice with dielectric-dependent PBE0, 6 runs (125 atoms): 162 to 287 s each on 16 vCPUs (AMD EPYC, Intel Xeon)."]}